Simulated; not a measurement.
{"material": "PtSSe (Se–Pt–S from the bottom) on PtS₂, antiparallel", "series": ["One layer on PtS₂, antiparallel, on a common lattice: the upper layer changes", "PtSSe (Se–Pt–S from the bottom) on one layer, antiparallel, on a common lattice: the lower layer changes"], "method": "Plane-wave PAW DFT in VASP, with static nuclei and a dipole correction, for a free-standing stack. It's relaxed in r²SCAN+rVV10 at 400 eV and 12×12 k-points, and again in each of rev-vdW-DF2, optB86b-vdW and LDA, on that method's own lattice. The layers are strained to one lattice, at which their tensions cancel, so there is no moiré. HSE06-D3(BJ) gives single points on the r²SCAN+rVV10 structures, at 350 eV and 9×9 k-points. Levels are generalised Kohn–Sham ones, on the mesh and the lines of symmetry, or for HSE06 on its mesh and at the main method's edges and valleys. Spin–orbit coupling is left out unless it's named, and starts with spin were tried in r²SCAN+rVV10. Each layer's type of structure is assumed, and it may never have been made in that form. The whole upper layer is shifted along the cell's long diagonal, and at each shift only its mean place in the plane is held. Each stacking keeps its symmetry, which in the hollows is threefold. Barriers and stresses are read from a Fourier series through those energies and slopes. Real bilayers switch by moving their walls, so the barrier gives no coercive field. The FFT grids are set by hand, so that compared runs share them, and VASP warns wherever one is under its accurate size.", "definitions": "In the eclipsed stacking the facing anions lie over each other, and the hollow ones are a third and two thirds of the cell's long diagonal from it. A stacking's letters are its planes' sites from the bottom, with capitals for the anions and a space between layers. Two layers are parallel if the sites run the same way from the first plane of each to its second. The binding energy is against the layers alone on the same lattice, per area of one interface, and a spacing is between the facing planes of atoms. The potential's step is the electrostatic potential in the vacuum above less that below, and so is positive where the dipole points up. An electron's vacuum level is that much higher below than above. The polarisation is the dipole per area, which is ε₀ times the step. The moved electrons are those that cross the middle of a gap as the layers are put together.", "known_errors": ["Against measurements, r²SCAN+rVV10's mean absolute error, as a share of their mean, is 16% for the steps of BN's and four dichalcogenides' parallel stacks of 2 to 6 layers (chiefly Wang et al., arXiv:2108.07659, and Cao et al., arXiv:2407.20303; 14 values, mostly too low; 18% in changes between like cases, with 13 of 16 the right way; mark met); 2.8% for a BN bilayer's steps up to 1.7 GPa (arXiv:2609.30491; 5 values, mostly too high; 13% in changes between like cases, with 10 of 10 the right way; mark met); 6% for the splittings at K between the layers of WSe₂ (2 values; 36% in changes between like cases, with 1 of 1 the right way; mark met); 7% for bilayers' shear modes (10 values, mostly too low; 29% in changes between like cases, with 4 of 4 the right way; mark met); 6% for their breathing modes (7 values, mostly too low; 48% in changes between like cases, with 5 of 5 the right way; mark met); 51% for a shear wall's width in WS₂ (Weston et al., arXiv:1911.12664, who don't define it; 1 value, too high; mark missed); 0.3% for hexagonal layers' lattice constants, against their bulk crystals' (11 values, mostly too high; 2.2% in changes between like cases, with 53 of 53 the right way; mark met); 1.6% for the distances between layers' middles, against their bulk crystals' (13 values, mostly too high; 3.4% in changes between like cases, with 67 of 67 the right way; mark met). The marks are our own, and were set beforehand.", "Barriers and binding energies weren't checked against measurements. In an early sample of these bilayers, the bridge's energy differs from the RPA's by 6% (40 cases, and 30% at worst) in r²SCAN+rVV10, and by 77% (40 cases, mostly above, and 124% at worst) in HSE06-D3(BJ). Neither the RPA nor HSE06-D3(BJ) has its own spacings, on which that energy depends steeply.", "The LDA has no long-range dispersion. Its binding energies in an early sample of bilayers differ from r²SCAN+rVV10's by 34% (144 cases, mostly below, and 50% at worst).", "In an early sample, Quantum ESPRESSO differs from VASP by 7% (47 cases, mostly below, and at worst −9.9 against +1.9 mV) in the step, and 11% (56 cases, mostly below, and 18% at worst) in the bridge's energy. Each such percentage is the sum of the differences' sizes over the sum of the values'. A later case can differ by more than the sample's worst.", "A Janus layer's own step differs between the codes through Quantum ESPRESSO's potentials, which were made for PBE. In one MoSSe layer its step is 11% under VASP's with PseudoDojo's and 5% over with SG15's, while harder potentials move VASP's by under 2%.", "Band edges and gaps weren't checked against measurements. These methods' gaps, HSE06's included, are usually under a free layer's quasiparticle gap."], "layers_from_the_bottom": [{"layer": "PtS₂", "structure": "octahedral (T)", "r²SCAN+rVV10": {"own_lattice_constant_A": 3.527, "strain_percent": 1.06, "size_of_its_own_step_V": 0.0}}, {"layer": "PtSSe (Se–Pt–S from the bottom)", "structure": "octahedral (T)", "r²SCAN+rVV10": {"own_lattice_constant_A": 3.607, "strain_percent": -1.16, "size_of_its_own_step_V": 0.736}}], "symmetry": "The two hollow stackings aren't related by symmetry, so they can differ in energy, and their dipoles needn't be opposite.", "lattice_constant_A": {"r²SCAN+rVV10": 3.565, "rev-vdW-DF2": 3.585, "optB86b-vdW": 3.582, "LDA": 3.555}, "binding_energy_in_the_lower_hollow_meV_per_A2": {"r²SCAN+rVV10": 19.97, "LDA": 15.69}, "stackings": {"first hollow": {"sites": "AbC AcB", "spacing_A": {"r²SCAN+rVV10": 2.972, "rev-vdW-DF2": 2.827, "optB86b-vdW": 2.837, "LDA": 2.661}, "potential's_step_mV": {"r²SCAN+rVV10": -478.7, "rev-vdW-DF2": -403.8, "optB86b-vdW": -412.4, "LDA": -336.7, "HSE06-D3(BJ)": -574.8}, "upward_force_left_on_the_upper_layer_eV_per_A_per_cell": {"HSE06-D3(BJ)": -0.138}, "electrons_moved_up_1e12_per_cm2": {"r²SCAN+rVV10": [-8.2]}, "shear_mode_of_rigid_layers_per_cm": {"r²SCAN+rVV10": 18.9, "rev-vdW-DF2": 20.7, "optB86b-vdW": 20.5, "LDA": 23.5}, "breathing_mode_of_rigid_layers_per_cm": {"r²SCAN+rVV10": 27.7, "rev-vdW-DF2": 29.4, "optB86b-vdW": 29.1, "LDA": 32.9}, "gap_eV": {"r²SCAN+rVV10": 1.243, "rev-vdW-DF2": 0.937, "rev-vdW-DF2 with spin–orbit coupling": 0.89, "optB86b-vdW": 0.96, "LDA": 0.843, "HSE06": 1.734}, "valence_and_conduction_edges_against_the_vacuum_above_eV": {"r²SCAN+rVV10": [-6.467, -5.224], "rev-vdW-DF2": [-6.275, -5.338], "rev-vdW-DF2 with spin–orbit coupling": [-6.211, -5.321], "optB86b-vdW": [-6.244, -5.284], "LDA": [-6.087, -5.244], "HSE06": [-6.786, -5.052]}, "their_places": {"r²SCAN+rVV10": ["0.23 of the way from Γ to K, with 35% and 65% on the layers from the bottom", "0.50 of the way from Γ to M, with 75% and 25% on the layers from the bottom"], "rev-vdW-DF2 with spin–orbit coupling": ["0.25 of the way from Γ to K, with 34% and 66% on the layers from the bottom", "0.50 of the way from Γ to M, with 70% and 30% on the layers from the bottom"], "HSE06": ["0.23 of the way from Γ to K, with 37% and 63% on the layers from the bottom", "0.50 of the way from Γ to M, with 78% and 22% on the layers from the bottom"]}}, "second hollow": {"sites": "AbC BaC", "energy_over_the_first_hollow_meV_per_cell": {"r²SCAN+rVV10": 10.35, "optB86b-vdW": 13.73, "LDA": 19.51, "HSE06-D3(BJ)": 17.83}, "spacing_A": {"r²SCAN+rVV10": 3.035, "rev-vdW-DF2": 2.896, "optB86b-vdW": 2.904, "LDA": 2.739}, "potential's_step_mV": {"r²SCAN+rVV10": -654.7, "rev-vdW-DF2": -595.0, "optB86b-vdW": -600.5, "LDA": -589.3, "HSE06-D3(BJ)": -751.5}, "upward_force_left_on_the_upper_layer_eV_per_A_per_cell": {"HSE06-D3(BJ)": -0.135}, "electrons_moved_up_1e12_per_cm2": {"r²SCAN+rVV10": [-2.29]}, "shear_mode_of_rigid_layers_per_cm": {"r²SCAN+rVV10": 16.5, "rev-vdW-DF2": 17.8, "optB86b-vdW": 17.7, "LDA": 19.9}, "breathing_mode_of_rigid_layers_per_cm": {"r²SCAN+rVV10": 27.0, "rev-vdW-DF2": 28.3, "optB86b-vdW": 28.1, "LDA": 30.9}, "gap_eV": {"r²SCAN+rVV10": 1.18, "rev-vdW-DF2": 0.894, "rev-vdW-DF2 with spin–orbit coupling": 0.795, "optB86b-vdW": 0.915, "LDA": 0.806, "HSE06": 1.655}, "valence_and_conduction_edges_against_the_vacuum_above_eV": {"r²SCAN+rVV10": [-6.556, -5.376], "rev-vdW-DF2": [-6.389, -5.495], "rev-vdW-DF2 with spin–orbit coupling": [-6.289, -5.494], "optB86b-vdW": [-6.354, -5.439], "LDA": [-6.254, -5.448], "HSE06": [-6.86, -5.206]}, "their_places": {"r²SCAN+rVV10": ["0.23 of the way from Γ to K, with 22% and 78% on the layers from the bottom", "0.50 of the way from Γ to M, with 81% and 19% on the layers from the bottom"], "rev-vdW-DF2 with spin–orbit coupling": ["0.27 of the way from Γ to K, with 22% and 78% on the layers from the bottom", "0.50 of the way from Γ to M, with 78% and 22% on the layers from the bottom"], "HSE06": ["Γ, with 0% and 100% on the layers from the bottom", "0.50 of the way from Γ to M, with 83% and 17% on the layers from the bottom"]}}, "bridge": {"sites": "midway between the hollows", "energy_over_the_first_hollow_meV_per_cell": {"r²SCAN+rVV10": 26.64, "LDA": 40.16, "HSE06-D3(BJ)": 46.44}, "spacing_A": {"r²SCAN+rVV10": 3.144, "LDA": 2.86}, "potential's_step_mV": {"r²SCAN+rVV10": -588.4, "LDA": -487.2, "HSE06-D3(BJ)": -684.7}, "upward_force_left_on_the_upper_layer_eV_per_A_per_cell": {"HSE06-D3(BJ)": -0.127}}, "eclipsed": {"sites": "AbC CbA", "energy_over_the_first_hollow_meV_per_cell": {"r²SCAN+rVV10": 99.52, "optB86b-vdW": 112.62, "LDA": 121.75, "HSE06-D3(BJ)": 181.86}, "spacing_A": {"r²SCAN+rVV10": 3.806, "rev-vdW-DF2": 3.709, "optB86b-vdW": 3.706, "LDA": 3.689}, "potential's_step_mV": {"r²SCAN+rVV10": -664.7, "rev-vdW-DF2": -612.6, "optB86b-vdW": -621.8, "LDA": -592.6, "HSE06-D3(BJ)": -749.9}, "upward_force_left_on_the_upper_layer_eV_per_A_per_cell": {"HSE06-D3(BJ)": -0.098}}}, "sliding_between_the_hollows": {"change_in_the_step_from_the_first_to_the_second_mV": {"r²SCAN+rVV10": -176.0, "rev-vdW-DF2": -191.2, "optB86b-vdW": -188.1, "LDA": -252.6, "HSE06-D3(BJ)": -176.7}, "half_the_change_in_polarisation_pC_per_m": {"r²SCAN+rVV10": 0.779, "rev-vdW-DF2": 0.846, "optB86b-vdW": 0.833, "LDA": 1.118, "HSE06-D3(BJ)": 0.782}, "methods_agree_on_that_change's_sign": "yes", "methods_agree_on_the_lower_hollow": "yes", "barrier_from_the_lower_hollow_meV_per_cell": {"r²SCAN+rVV10": 26.84, "LDA": 40.71}, "barrier_from_the_lower_hollow_meV_per_A2": {"r²SCAN+rVV10": 2.439, "LDA": 3.719}, "barrier_from_the_higher_hollow_meV_per_cell": {"r²SCAN+rVV10": 16.49, "LDA": 21.2}, "largest_shear_stress_out_of_the_lower_hollow_MPa": {"r²SCAN+rVV10": 570.0, "optB86b-vdW": 659.0, "LDA": 858.0}}, "r²SCAN+rVV10_along_the_long_diagonal": {"shift_from_the_eclipsed_stacking_A": [0.0, 1.029, 2.058, 2.573, 3.087, 3.602, 4.116, 5.145], "energy_meV_per_cell": [99.52, 67.72, 0.0, 14.42, 26.64, 20.75, 10.35, 68.84], "spacing_A": [3.806, 3.487, 2.972, 3.058, 3.144, 3.102, 3.035, 3.496], "potential's_step_mV": [-664.7, -618.5, -478.7, -521.8, -588.4, -635.2, -654.7, -644.0]}, "second_code": {"method": "rev-vdW-DF2 in Quantum ESPRESSO, with PseudoDojo's norm-conserving potentials at 90 Ry, on VASP's structures", "bridge's_energy_over_the_first_hollow_meV_per_cell": {"Quantum ESPRESSO": 28.5}, "first_hollow's_step_mV": {"VASP": -403.8, "Quantum ESPRESSO": -355.8}}, "r²SCAN+rVV10_structure_in_the_first_hollow": {"cell_A": [[3.0872, -1.7824, 0.0], [3.0872, 1.7824, 0.0], [0.0, 0.0, 23.0]], "fractional_positions": {"S": "0.0000 0.0000 0.3250; 0.6667 0.6667 0.4317; 0.3333 0.3333 0.6750", "Pt": "0.3333 0.3333 0.3785; 0.6667 0.6667 0.6207", "Se": "0.0000 0.0000 0.5609"}}, "run_times": ["rev-vdW-DF2 single point in Quantum ESPRESSO, 3 runs (6 atoms): 277 to 313 s each on 16 vCPUs (Intel Xeon)."]}